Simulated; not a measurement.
{"formula": "La6WO12", "space_group": "R-3", "property": "infrared spectrum", "method": {"name": "r²SCAN, from the harmonic vibrations at Γ and the Born charges", "program": "dft", "known_error": "In our tests of r²SCAN on 200 measured infrared and Raman lines of 41 crystals, half of the frequencies were within 1.6% and nine in ten within 7%, soft ones worst, but no intensity was compared with a measurement."}, "notes": ["By symmetry, the optical modes are 9Ag + 9Eg, seen in Raman spectra alone; and 9Au + 9Eu, seen in infrared spectra alone.", "The lines are at their harmonic, transverse frequencies. Stability away from Γ wasn't calculated. Only some are described one by one, mostly the strongest. Intensities are areas, averaged over directions and for a mole of the formula as it's written. A relative one has the largest as 100, and is null where symmetry forbids the line. Brackets give the direction of the field that is absorbed. Only the main shares of the kinetic energy are given. A line with no motion named may still stretch bonds.", "The values leave out spin–orbit coupling.", "The remaining notes are on the crystal's structure and ground state.", "In a wide-gap oxide of Ti, V, Nb, Ta, Mo or W, the gap in r²SCAN is typically 0 to 15% below the measured edge of absorption, by our tests."], "structure": {"cell": {"a": 10.306, "c": 9.936}, "sites": [["La", "18f", 0.0477, 0.2561, 0.6487], ["W", "3a", 0, 0, 0], ["O", "18f", 0.0372, 0.2276, 0.4045], ["O", "18f", 0.0399, 0.175, 0.8937]], "relaxed_in": "r²SCAN", "starting_structure": "a calculated one from the Alexandria database"}, "values": {"infrared_active_lines": 18, "strongest_line_cm-1": 276, "its_intensity_km_per_mol": 5740, "total_intensity_km_per_mol": 21575, "highest_polar_longitudinal_frequency_cm-1": 635, "lines": [{"frequency_cm-1": 85, "symmetry": "Eg", "relative_intensity": null, "raman_active": true, "kinetic_energy": "La 95%"}, {"frequency_cm-1": 122, "symmetry": "Eu (⊥ c)", "relative_intensity": 30, "raman_active": false, "kinetic_energy": "O 37%, La 33%, W 31%", "motion": "shifts WO₆ groups"}, {"frequency_cm-1": 253, "symmetry": "Au (∥ c)", "relative_intensity": 60, "raman_active": false, "kinetic_energy": "O 89%", "motion": "stretches La–O"}, {"frequency_cm-1": 276, "symmetry": "Eu (⊥ c)", "relative_intensity": 100, "raman_active": false, "kinetic_energy": "O 80%", "motion": "stretches La–O"}, {"frequency_cm-1": 284, "symmetry": "Au (∥ c)", "relative_intensity": 25, "raman_active": false, "kinetic_energy": "O 94%", "motion": "bends WO₆ groups"}, {"frequency_cm-1": 304, "symmetry": "Eu (⊥ c)", "relative_intensity": 72, "raman_active": false, "kinetic_energy": "O 82%", "motion": "stretches La–O"}, {"frequency_cm-1": 338, "symmetry": "Eu (⊥ c)", "relative_intensity": 14, "raman_active": false, "kinetic_energy": "O 85%", "motion": "stretches La–O"}, {"frequency_cm-1": 480, "symmetry": "Eu (⊥ c)", "relative_intensity": 12, "raman_active": false, "kinetic_energy": "O 98%", "motion": "stretches La–O"}, {"frequency_cm-1": 531, "symmetry": "Eu (⊥ c)", "relative_intensity": 20, "raman_active": false, "kinetic_energy": "O 99%", "motion": "stretches La–O"}, {"frequency_cm-1": 759, "symmetry": "Ag", "relative_intensity": null, "raman_active": true, "kinetic_energy": "O 100%", "motion": "stretches W–O symmetrically"}], "all_absorbing_lines_cm-1": [96, 107, 122, 131, 167, 190, 218, 253, 276, 284, 304, 326, 338, 364, 396, 480, 514, 531], "their_relative_intensities": [0, 6, 30, 4, 8, 0, 2, 60, 100, 25, 72, 7, 14, 1, 9, 12, 7, 20]}, "ground_state": {"method": "r²SCAN", "program": "dft", "energy_above_hull_meV_per_atom": 0, "magnetic_order": "none"}, "notes_on_the_results": {"notes": ["The Born charges, as means over directions and each element's atoms, are 4.17 for La, 7.80 for W and −2.74 for O."]}, "run_times": {"this_property": ["r²SCAN DFPT Γ-point phonons, permittivity and Born charges with their ground state (19 atoms, 54 k-points): 4.4 min on 16 vCPUs (AMD EPYC)."]}}